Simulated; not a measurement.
{"formula": "RbSmTe2", "space_group": "R-3m", "property": "Bader charges", "method": {"name": "r²SCAN+rVV10, with Bader's analysis of the density", "program": "our DFT code", "known_error": "In our tests on ten compounds of lanthanides with 4f in the core, our DFT code's charge on the lanthanide was 0.03 to 0.08 e higher than VASP's, and no other element's differed by more."}, "notes": ["A Bader charge is not an oxidation state: in a salt it's usually smaller, and in an alloy it also counts how the atoms share the space.", "Our own script averages the atoms' charges, and gives any maximum of the density on a bond between two like atoms of a non-metal or metalloid to those atoms.", "The values leave out spin–orbit coupling.", "The remaining notes are on the crystal's structure and ground state.", "Sm is calculated as trivalent, with its 4f electrons held in the core, so their moment and levels are left out. Its PAW file is pslibrary's, regenerated with an added f projector that was set by agreement with VASP.", "Sm's empty 4f level may really lie below the conduction band, and narrow the gap.", "The gap in r²SCAN+rVV10 is typically 20 to 30% too narrow, by our tests.", "With spin–orbit coupling a gap in r²SCAN+rVV10 is usually too narrow, so it needn't be nearer the real one than the gap without.", "The ground state's values with spin–orbit coupling are our DFT code's without it, plus the changes that VASP finds in r²SCAN, since our DFT code can't add it with our PAW files that hold 4f electrons in the core."], "caution": "The crystal's structure or ground state is in some doubt; see the notes after the results.", "values": {"mean_charges_e": {"Rb": 0.78, "Sm": 1.78, "Te": -1.28}, "mean_basin_volumes_Å3": {"Rb": 29.7, "Sm": 20.3, "Te": 50.9}}, "structure": {"cell": {"a": 4.555, "c": 25.334}, "sites": [["Rb", "3a", 0, 0, 0], ["Sm", "3b", 0, 0, 0.5], ["Te", "6c", 0, 0, 0.2352]], "relaxed_in": "r²SCAN+rVV10", "starting_structure": "a calculated one from the Materials Project"}, "ground_state": {"method": "r²SCAN+rVV10", "program": "our DFT code", "energy_above_hull_meV_per_atom": 0, "magnetic_order_without_4f_moments": "none"}, "notes_on_the_results": {"notes": ["The remaining notes are on the crystal's structure and ground state.", "The ground state's band edges weren't searched for again with spin–orbit coupling, so its gap with that may be too wide."]}, "run_times": {"this_property": ["Our DFT code, r²SCAN+rVV10 single point with Bader charges (4 atoms, 256 k-points): 10 s on 4 vCPUs (AMD EPYC)."]}}